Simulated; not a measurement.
{"material": "P6/mmm MgB₂(10-10) on Pbcn W₂C(101)", "family": "joints between two conductors", "design": {"substrate": "W2C", "film": "MgB2", "fit": 1}, "method": "One abrupt interface between two stoichiometric slabs in vacuum, at 0 K, with the film strained to the substrate. Indices are on the axes of each space group's standard setting. Each crystal was relaxed beforehand in r²SCAN+rVV10 in VASP. The learned potential PET-MAD ranked its faces and endings, and with D3 chose the arrangement, and but for magnetic metals and some other magnets set the film's thinning and inner displacements and each slab's far face, which DFT holds as they are. r²SCAN+rVV10 in our DFT code (PAW, 480 eV, dipole correction) relaxed up to 6 Å on each side of the interface, and the same atoms of each slab alone, for up to three pairs of endings. The values are those of the pair with the highest work of separation less the cost of its two cuts, which is the potential's less what the bare slabs gain in DFT.", "check_against_measurements": {"summary": "The works were compared with published values for 30 pairs. The 6 pairs of solid elements, whose values rest on estimated surface energies, were 0.27 J/m² off (root mean square), but the 24 of a metal on a carbide, nitride or boride, mostly measured as liquid drops and then raised by 28% (the median by which the solid metals' calculated surface energies exceed their liquids' measured surface tensions), were 1.3 J/m² too high on average, and their differences hardly beat predicting none (1.15 against 1.26 J/m²). The work functions of 41 faces, nearly all of elements, were 0.31 eV off, and 0.11 eV too low on average. Works between other compounds, and the distance, are unchecked. About a fifth of the library was added after this comparison: most of its magnets, ordered alloys and semimetals, every crystal of over 24 atoms, and those with Pr, Nd or a noble gas.", "properties": {"work of separation": {"bar": "missed, with an error in a change of 1.18 J/m², against a bar of 0.45 and 1.44 for predicting no change", "least_change_taken_as_resolved": "1.45 J/m²"}, "contact potential": {"bar": "missed, with an error in a change of 0.41 eV, against a bar of 0.30 and 0.82 for predicting no change", "least_change_taken_as_resolved": "0.45 eV"}}}, "warnings": ["Nothing tests how far the two crystals would react in time, or whether this interface could be grown. Other faces, endings or oxygen contents can give very different values."], "substrate": {"formula": "W2C", "space_group": "Pbcn", "lattice_lengths_A": [4.705, 6.063, 5.194], "face": "(101)", "cells_in_the_ending": 1, "outer_planes_before_relaxing": "W₂, WC₂ at 0.4 Å, W at 0.6 Å, W₂ at 1.8 Å", "on_the_relaxed_bare_face": "each element's outermost atom lies at a depth of 0.0 Å for C and 0.3 Å for W", "bare_work_function_eV": 4.54}, "film": {"formula": "MgB2", "space_group": "P6/mmm", "lattice_lengths_A": [3.068, 3.068, 3.491], "face": "(10-10)", "cells_in_the_ending": 1, "outer_planes_before_relaxing": "B, B at 0.9 Å, Mg at 1.8 Å, B at 2.7 Å", "on_the_relaxed_bare_face": "each element's outermost atom lies at a depth of 0.0 Å for B and 1.5 Å for Mg", "note": "The lattice lengths are the unstrained crystal's, and the bare levels the strained film's.", "bare_work_function_eV": 4.65}, "fit": "4 cells of MgB₂(10-10) on 1 of W₂C(101), with [1-210] along [010], in 42.5 Å² and 102 atoms; the film is strained by +0.4% and −1.2% in the plane and +0.0% along its normal", "values": {"work_of_separation_J_per_m2": 5.37, "shortest_distance_across_A": 1.56, "contact_potential_eV": 0.1}, "standard_errors": {}, "definitions": {"work_of_separation_J_per_m2": "The energy to part the interface into two relaxed slabs, with the film still strained.", "shortest_distance_across_A": "The shortest distance between an atom of the substrate and one of the film.", "contact_potential_eV": "The film's work function less the substrate's, on the bare faces that join."}, "search": ["the learned potential PET-MAD, with D3's dispersion, relaxed 48 placings of 6 pairs of endings, and has a work of separation of 6.13 J/m² for this one", "W₂C ends, before relaxing and in one cell of its face, in W₂, WC₂ at 0.4 Å, W at 0.6 Å, W₂ at 1.8 Å", "MgB₂ ends, before relaxing and in one cell of its face, in B, B at 0.9 Å, Mg at 1.8 Å, B at 2.7 Å"], "other_endings": ["in the same DFT with W₂C ending in W, W₂ at 1.2 Å, WC₂ at 1.5 Å, W at 1.7 Å (the cut goes through a plane of W₂, and leaves it partly filled, with W), which ranks 0.40 J/m² behind: contact potential +0.37 eV and work of separation 5.06 J/m², with a bare work function of 4.28 eV for W₂C and B–C nearest across (its joined cell's furthest atom, of C, moved 0.57 Å)", "in the same DFT with W₂C ending in WC₂, W₂ at 0.5 Å, W₂ at 1.7 Å, WC₂ at 2.1 Å (the cut goes through a plane of W₂C₂, and leaves it partly filled, with WC₂), which ranks 0.96 J/m² behind: contact potential +0.08 eV and work of separation 4.48 J/m², with a bare work function of 4.56 eV for W₂C and B–C nearest across (its joined cell's furthest atom, of C, moved 0.45 Å)"], "bonding": "shortest distance across 1.56 Å (B–C, the film's atom first); contacts within 1.17 times their covalent radii and 0.7 Å of both atoms' shortest: B–C 9.4 per nm² at 1.56–1.75 Å, B–W 37.7 per nm² at 2.29–2.80 Å, Mg–W 9.4 per nm² at 3.01–3.06 Å", "structure": {"cell_A": [[6.063, 0.0, 0.0], [0.0, 7.008, 0.0], [0.0, 0.0, 38.4]], "symbols": "W W C C W W W W C C W W W W C C W W W W C C W W W W C C W W W W C C W W W W C C W W Mg B B Mg B B Mg B B Mg B B Mg B B Mg B B Mg B B Mg B B Mg B B Mg B B Mg B B Mg B B Mg B B Mg B B Mg B B Mg B B Mg B B Mg B B Mg B B Mg B B", "substrate_atoms": 42, "positions_from_the_learned_potential_A": [[3.8, 2.78, 7.31], [0.66, 2.98, 7.39], [2.15, 1.5, 7.16], [0.71, 5.0, 7.39], [0.86, 7.0, 7.82], [3.63, 0.19, 7.94], [2.31, 4.92, 8.81], [5.31, 4.87, 8.95], [3.77, 3.43, 9.2], [5.33, 6.93, 9.18], [5.35, 2.01, 9.44], [2.25, 1.97, 9.48], [3.78, 6.79, 10.64], [0.76, 6.77, 10.68], [2.3, 5.33, 10.91], [0.74, 1.85, 10.97], [0.75, 3.95, 11.19], [3.79, 3.89, 11.24], [2.29, 1.73, 12.38], [5.32, 1.69, 12.43], [3.77, 0.27, 12.69], [5.33, 3.78, 12.69], [5.32, 5.86, 12.95], [2.29, 5.82, 12.99], [3.8, 3.61, 14.13], [0.77, 3.59, 14.18], [2.31, 2.17, 14.47], [0.74, 5.71, 14.39], [0.75, 0.8, 14.71], [3.81, 0.74, 14.77], [2.28, 5.49, 15.77], [5.34, 5.55, 15.88], [3.83, 4.1, 16.17], [5.24, 0.64, 16.26], [5.39, 2.74, 16.53], [2.24, 2.71, 16.55], [3.86, 0.73, 17.98], [0.77, 0.38, 17.58], [2.47, 6.21, 17.6], [0.81, 2.34, 18.33], [0.83, 4.69, 18.18], [3.85, 4.67, 18.21], [5.39, 1.1, 31.24], [0.85, 6.35, 30.3], [5.39, 6.35, 29.54], [0.85, 1.1, 28.59], [5.39, 6.35, 27.74], [3.88, 6.35, 26.88], [5.39, 1.1, 26.0], [0.85, 6.35, 25.11], [5.39, 6.35, 24.22], [0.85, 1.1, 23.37], [5.39, 6.37, 22.5], [3.89, 6.37, 21.66], [5.4, 1.1, 20.7], [0.82, 6.34, 19.87], [5.38, 6.3, 18.99], [5.39, 4.6, 31.24], [0.85, 2.85, 30.3], [5.39, 2.85, 29.54], [0.85, 4.6, 28.59], [5.39, 2.85, 27.74], [3.88, 2.85, 26.88], [5.39, 4.6, 26.0], [0.85, 2.85, 25.11], [5.39, 2.85, 24.22], [0.84, 4.59, 23.37], [5.39, 2.84, 22.45], [3.88, 2.81, 21.57], [5.38, 4.62, 20.79], [0.84, 3.02, 19.82], [5.38, 3.0, 18.84], [2.36, 1.1, 31.24], [3.88, 6.35, 30.3], [2.36, 6.35, 29.54], [3.88, 1.1, 28.59], [2.36, 6.35, 27.74], [0.85, 6.35, 26.88], [2.36, 1.1, 26.0], [3.88, 6.35, 25.11], [2.36, 6.35, 24.22], [3.88, 1.1, 23.37], [2.36, 6.37, 22.49], [0.83, 6.39, 21.64], [2.36, 1.11, 20.73], [3.89, 6.34, 19.92], [2.36, 6.3, 19.14], [2.36, 4.6, 31.24], [3.88, 2.85, 30.3], [2.36, 2.85, 29.54], [3.88, 4.6, 28.59], [2.36, 2.85, 27.74], [0.85, 2.85, 26.88], [2.36, 4.6, 26.0], [3.88, 2.85, 25.11], [2.36, 2.85, 24.22], [3.88, 4.59, 23.37], [2.37, 2.83, 22.45], [0.84, 2.83, 21.57], [2.37, 4.59, 20.82], [3.89, 2.73, 19.73], [2.37, 2.93, 18.84]], "relaxed_positions_A": [[3.8, 2.78, 7.31], [0.66, 2.98, 7.39], [2.15, 1.5, 7.16], [0.71, 5.0, 7.39], [0.86, 7.0, 7.82], [3.63, 0.19, 7.94], [2.31, 4.92, 8.81], [5.31, 4.87, 8.95], [3.77, 3.43, 9.2], [5.33, 6.93, 9.18], [5.35, 2.01, 9.44], [2.25, 1.97, 9.48], [3.78, 6.79, 10.64], [0.76, 6.77, 10.68], [2.3, 5.33, 10.91], [0.74, 1.85, 10.97], [0.75, 3.95, 11.19], [3.79, 3.89, 11.24], [2.29, 1.73, 12.38], [5.32, 1.69, 12.43], [3.77, 0.27, 12.69], [5.33, 3.78, 12.69], [5.32, 5.86, 12.95], [2.29, 5.82, 12.99], [3.79, 3.62, 14.13], [0.76, 3.6, 14.16], [2.3, 2.17, 14.46], [0.73, 5.73, 14.38], [0.74, 0.81, 14.75], [3.79, 0.71, 14.77], [2.27, 5.48, 15.76], [5.35, 5.52, 15.88], [3.82, 4.08, 16.17], [5.24, 0.61, 16.26], [5.38, 2.72, 16.53], [2.26, 2.67, 16.55], [3.87, 0.66, 17.91], [0.78, 0.37, 17.57], [2.44, 6.16, 17.62], [0.81, 2.35, 18.28], [0.82, 4.68, 18.17], [3.86, 4.66, 18.19], [5.38, 1.09, 31.27], [0.84, 6.34, 30.34], [5.39, 6.34, 29.57], [0.84, 1.09, 28.63], [5.39, 6.34, 27.77], [3.87, 6.34, 26.91], [5.39, 1.09, 26.03], [0.84, 6.34, 25.14], [5.39, 6.34, 24.26], [0.84, 1.09, 23.4], [5.39, 6.35, 22.53], [3.89, 6.36, 21.66], [5.38, 1.09, 20.69], [0.82, 6.33, 19.89], [5.39, 6.31, 18.99], [5.38, 4.59, 31.27], [0.84, 2.84, 30.34], [5.39, 2.84, 29.57], [0.84, 4.59, 28.63], [5.39, 2.84, 27.77], [3.87, 2.84, 26.91], [5.39, 4.59, 26.03], [0.84, 2.84, 25.14], [5.39, 2.84, 24.26], [0.84, 4.58, 23.41], [5.38, 2.83, 22.47], [3.87, 2.81, 21.58], [5.38, 4.6, 20.78], [0.84, 2.97, 19.82], [5.37, 2.96, 18.85], [2.35, 1.09, 31.27], [3.87, 6.34, 30.34], [2.35, 6.34, 29.57], [3.87, 1.09, 28.63], [2.36, 6.34, 27.77], [0.84, 6.34, 26.91], [2.36, 1.09, 26.03], [3.87, 6.34, 25.14], [2.36, 6.34, 24.26], [3.87, 1.1, 23.4], [2.36, 6.35, 22.52], [0.83, 6.37, 21.65], [2.36, 1.11, 20.73], [3.89, 6.35, 19.92], [2.35, 6.3, 19.16], [2.35, 4.59, 31.27], [3.87, 2.84, 30.34], [2.35, 2.84, 29.57], [3.87, 4.59, 28.63], [2.36, 2.84, 27.77], [0.84, 2.84, 26.91], [2.36, 4.59, 26.03], [3.87, 2.84, 25.14], [2.36, 2.84, 24.26], [3.87, 4.58, 23.4], [2.36, 2.83, 22.48], [0.83, 2.81, 21.6], [2.36, 4.58, 20.81], [3.87, 2.77, 19.76], [2.34, 2.95, 18.86]], "largest_force_eV_per_A": 0.067}, "run_times": ["structure search with the learned potential PET-MAD and D3 (102 atoms): 211 s on 16 vCPUs (Intel Xeon).", "r²SCAN+rVV10 relaxation of a slab in our DFT code, 7 runs (42 to 102 atoms): 55 to 180 s each on 16 vCPUs (Intel Xeon).", "r²SCAN+rVV10 single point of a slab in our DFT code, 7 runs (42 to 102 atoms): 44 to 308 s each on 16 vCPUs (AMD EPYC, Intel Xeon)."]}